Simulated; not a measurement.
{"formula": "C15H12BrNO2S", "space_group": "P-1", "property": "spin–orbit splittings at the band edges", "method": {"name": "r²SCAN with spin–orbit coupling", "program": "dft", "known_error": "In our tests on 11 semiconductors with no atom heavier than tellurium, r²SCAN's split-off energies were typically 5% under the measured ones (in Carrier and Wei, arXiv:cond-mat/0403409), while its gaps are usually too narrow, and its spin splittings have had only one test against measurement (Sakano et al., arXiv:1205.3005)."}, "notes": ["The bands, and so the gap, were made self-consistent with spin–orbit coupling, with no atom moved.", "The crystal has an inversion, which with time reversal keeps every level twofold, so no band's spins are split.", "Coordinates of k are in the reciprocal axes of the conventional cell.", "The remaining notes are on the crystal's structure and ground state.", "In a crystal of molecules, the gap in r²SCAN+rVV10 was typically 35 to 45% narrower than by G₀W₀ in our tests."], "values": {"r²SCAN_gap_without_the_coupling_eV": 2.35, "r²SCAN_gap_with_the_coupling_eV": 2.35, "valence_top_at": "near k = (0.46, 0.5, 0.17)", "conduction_bottom_at": "near k = (0.37, 0.29, 0.5)", "valence_spin_splitting_meV": 0, "valence_spin_splitting_coefficient_α_eV_Å": 0, "conduction_spin_splitting_meV": 0, "conduction_spin_splitting_coefficient_α_eV_Å": 0}, "structure": {"cell": {"a": 7.587, "b": 7.792, "c": 12.791, "alpha": 88.38, "beta": 86.61, "gamma": 62.69}, "sites": [["C", "2i", 0.0274, 0.1295, 0.1762], ["C", "2i", 0.0591, 0.2478, 0.1022], ["C", "2i", 0.0622, 0.689, 0.9819], ["C", "2i", 0.1178, 0.9296, 0.8325], ["C", "2i", 0.1365, 0.4549, 0.6403], ["C", "2i", 0.2136, 0.742, 0.9914], ["C", "2i", 0.2239, 0.249, 0.5971], ["C", "2i", 0.2392, 0.8642, 0.9166], ["C", "2i", 0.2659, 0.7472, 0.5201], ["C", "2i", 0.2939, 0.5076, 0.6698], ["C", "2i", 0.3393, 0.6725, 0.0806], ["C", "2i", 0.3504, 0.63, 0.6151], ["C", "2i", 0.3917, 0.3037, 0.8379], ["C", "2i", 0.4084, 0.4308, 0.7598], ["C", "2i", 0.4497, 0.5061, 0.2283], ["H", "2i", 0.0371, 0.6026, 0.0428], ["H", "2i", 0.0426, 0.5582, 0.5831], ["H", "2i", 0.0408, 0.4667, 0.71], ["H", "2i", 0.1059, 0.2086, 0.5866], ["H", "2i", 0.1358, 0.0271, 0.7761], ["H", "2i", 0.1563, 0.8947, 0.5409], ["H", "2i", 0.1767, 0.2884, 0.1094], ["H", "2i", 0.1928, 0.6834, 0.4754], ["H", "2i", 0.3026, 0.2365, 0.5211], ["H", "2i", 0.3268, 0.145, 0.651], ["H", "2i", 0.3513, 0.9117, 0.924], ["H", "2i", 0.3813, 0.7553, 0.4682], ["O", "2i", 0.281, 0.2313, 0.845], ["O", "2i", 0.4744, 0.7406, 0.0822], ["N", "2i", 0.3221, 0.5563, 0.1505], ["S", "2i", 0.4571, 0.3501, 0.3279], ["Br", "2i", 0.1908, 0.041, 0.2928]], "relaxed_in": "r²SCAN+rVV10", "starting_structure": "a measured one from the Crystallography Open Database"}, "ground_state": {"method": "r²SCAN+rVV10", "program": "dft", "energy_above_hull_meV_per_atom": 233, "magnetic_order": "none"}, "notes_on_the_results": {"notes": ["Without the coupling, neither edge is a threefold level that lies clear of the other bands, so no split-off energy is given.", "The remaining notes are on the crystal's structure and ground state.", "Its volume ends 7% smaller than in the measured structure from which it began. The calculation leaves out thermal and zero-point expansion."]}, "run_times": {"this_property": ["r²SCAN single point, 2 runs (64 atoms): 11 s (18 k-points) and 34 s (75 k-points) on 16 vCPUs (Intel Xeon).", "r²SCAN single point with band energies, 2 runs (64 atoms, 18 k-points): 20 s (bands at 31 k-points) and 39 s (bands at 96 k-points) on 16 vCPUs (Intel Xeon).", "r²SCAN+SOC single point with band energies (64 atoms, 18 k-points, with a search for the band edges over many further k-points): 61 s on 16 vCPUs (Intel Xeon).", "Together these used 44 vCPU-minutes."]}}